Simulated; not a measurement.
{"formula": "Nb6Co16Si7", "space_group": "Fm-3m", "property": "orbital make-up of the electronic states", "method": {"name": "r²SCAN, with Löwdin's projections of the states", "program": "our DFT code", "known_error": "In our tests on 61 crystals, our DFT code and VASP agreed within 0.05 eV on a centre and 1 point on a share nine times in ten, but another choice of orbitals often changes a share by 10 to 60% of itself, and typically moves a centre by 0.1 eV, or by 0.3 for an early metal's d and 0.7 for a metal's p."}, "notes": ["Our DFT code projects the states on free atoms' orbitals, made orthogonal by Löwdin's method, and our own script averages over energy, so counts and shares are approximate.", "A shell's centre is the mean energy of the middle 80% of its filled states, over all its element's atoms, and its marks are the means around their 10% and 90% points. Its count includes its share of the bonds, so a formally empty shell has one too.", "Energies are from the Fermi level, and states are counted down to −12 eV, or −17 for Nb 4d and Si 3p. A shell may have gaps between its marks, so its centre is a mean and needn't be a level. Weight in a distant band can pull a mark far out, and the centre too.", "Densities of states are of both spins, and are converged to about 5%, except beside narrow peaks and in dips. Those at the Fermi level are averaged over about 0.1 eV, so beside a steep edge they take in its tail.", "The rest of the states lies in shells that aren't named, such as most elements' outer s, or in no orbital, as between the atoms. Most metals' empty p shells aren't projected on, so their neighbours' counts and shares take in part of that weight.", "The remaining notes are on the crystal's structure and ground state.", "r²SCAN can give a metal moments that are too large, or that the real one lacks, and can choose the wrong order."], "values": {"filled_shells": {"Nb 4d": {"electrons_per_atom": 4.3, "centre_eV": -2.7, "lower_mark_eV": -6.0, "upper_mark_eV": -0.7}, "Co 3d": {"electrons_per_atom": 7.9, "centre_eV": -2.41, "lower_mark_eV": -4.6, "upper_mark_eV": -0.8}, "Si 3p": {"electrons_per_atom": 3.1, "centre_eV": -4.58, "lower_mark_eV": -6.7, "upper_mark_eV": -1.5}}, "states_at_the_fermi_level_per_eV_per_atom": 0.63, "mean_states_per_eV_per_atom_in_ranges_from_the_fermi_level": {"−1.5 to 0 eV": 1.06, "−0.3 to 0 eV": 0.57, "0 to 0.3 eV": 0.28, "0 to 1.5 eV": 0.76}, "shares_at_the_fermi_level_percent": {"Co 3d": 60, "Nb 4d": 24, "Si 3p": 7, "the rest": 10}, "states_at_the_fermi_level_per_eV_per_atom_of_its_element": {"Nb 4d": 0.72, "Co 3d": 0.68, "Si 3p": 0.18}}, "structure": {"cell": {"a": 11.165}, "sites": [["Nb", "24e", 0.2952, 0, 0], ["Co", "32f", 0.1185, 0.1185, 0.1185], ["Co", "32f", 0.3289, 0.3289, 0.3289], ["Si", "4a", 0, 0, 0], ["Si", "24d", 0, 0.25, 0.25]], "relaxed_in": "r²SCAN", "starting_structure": "a calculated one from the Materials Project"}, "ground_state": {"method": "r²SCAN", "program": "our DFT code", "energy_above_hull_meV_per_atom": 0, "magnetic_order": "antiferromagnetic"}, "notes_on_the_results": {"notes": ["Within 1.5 eV of the Fermi level the density of states, per eV and atom and averaged over about 0.1 eV, is highest (1.62) at −0.90 eV. Within 1.5 eV of the Fermi level it is lowest (0.18) at +0.20 eV."]}, "run_times": {"this_property": ["Our DFT code, r²SCAN single point with density of states (29 atoms, 6×6×6 k-mesh, 10×10×10 k-mesh for the density of states, spin-polarised): 3.0 min on 16 vCPUs (AMD EPYC)."]}}